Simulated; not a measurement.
{"formula": "MgAl2Te2Se2", "space_group": "C2", "property": "spin–orbit splittings at the band edges", "method": {"name": "r²SCAN with spin–orbit coupling", "program": "dft", "known_error": "In our tests on 11 semiconductors with no atom heavier than tellurium, r²SCAN's split-off energies were typically 5% under the measured ones (in Carrier and Wei, arXiv:cond-mat/0403409), while its gaps are usually too narrow, and its spin splittings have had only one test against measurement (Sakano et al., arXiv:1205.3005)."}, "notes": ["The bands, and so the gap, were made self-consistent with spin–orbit coupling, with no atom moved.", "The remaining notes are on the crystal's structure and ground state.", "The gap in r²SCAN+rVV10 is typically 20 to 30% too narrow, by our tests.", "With spin–orbit coupling a gap in r²SCAN+rVV10 is usually too narrow, so it needn't be nearer the real one than the gap without."], "structure": {"cell": {"a": 8.35, "b": 11.125, "c": 5.927, "beta": 133.2}, "sites": [["Mg", "2a", 0, 0, 0], ["Al", "2a", 0, 0.4936, 0], ["Al", "2b", 0, 0.7287, 0.5], ["Te", "4c", 0.2256, 0.3515, 0.4817], ["Se", "4c", 0.2258, 0.6212, 0.984]], "relaxed_in": "r²SCAN+rVV10", "starting_structure": "a calculated one from the Open Quantum Materials Database"}, "values": {"r²SCAN_gap_without_the_coupling_eV": 2.46, "r²SCAN_gap_with_the_coupling_eV": 2.34, "valence_top_at": "Γ", "conduction_bottom_at": "Γ", "valence_spin_splitting_meV": 0, "valence_spin_splitting_coefficient_α_eV_Å": 0.1, "conduction_spin_splitting_meV": 0, "conduction_spin_splitting_coefficient_α_eV_Å": 0.09}, "ground_state": {"method": "r²SCAN+rVV10", "program": "dft", "energy_above_hull_meV_per_atom": 14, "magnetic_order": "none"}, "notes_on_the_results": {"notes": ["Without the coupling, neither edge is a threefold level that lies clear of the other bands, so no split-off energy is given.", "Spins at the valence edge: the band's two branches lie within 1 meV of each other. Near Γ they part by 2αk, with a linear coefficient α of 0.10 eV Å roughly along [2 0 3], 0.06 along [0 1 0], and next to nothing at right angles to both. The spins mix Rashba's pattern with Dresselhaus's. Their component along any one axis makes up at most 69% of their squared length, with each direction of k weighted by its splitting squared. Rashba's pattern makes up 22% of the spins' squared length, with the same weights.", "Spins at the conduction edge: the band's two branches lie within 1 meV of each other. Near Γ they part by 2αk, with a linear coefficient α of 0.09 eV Å roughly along [1 0 0], 0.05 along [1 0 2], and next to nothing at right angles to both. The spins circle round the point at right angles to k, in Rashba's pattern. Their component along any one axis makes up at most 74% of their squared length, with each direction of k weighted by its splitting squared. Rashba's pattern makes up 91% of the spins' squared length, with the same weights."]}, "run_times": {"this_property": ["r²SCAN single point, 2 runs (7 atoms): 9 s (48 k-points) and 16 s (200 k-points) on 4 vCPUs (AMD EPYC).", "r²SCAN single point with band energies, 2 runs (7 atoms, 48 k-points): 14 s (bands at 25 k-points) and 22 s (bands at 110 k-points) on 4 vCPUs (AMD EPYC).", "r²SCAN+SOC single point with band energies (7 atoms, 48 k-points, with a search for the band edges over many further k-points): 26 s on 16 vCPUs (AMD EPYC).", "Together these used 11 vCPU-minutes."]}}